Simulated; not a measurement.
{"formula": "KHgAsSe3", "space_group": "P2_1/m", "property": "electric field gradients and quadrupole couplings", "method": {"name": "r²SCAN+rVV10", "program": "dft", "known_error": "These runs use's own PAW data, which differ from the ground state's."}, "notes": ["The gradients are for atoms at rest. Vzz is the tensor's principal value of largest size. A coupling is the size of eQVzz/h, for the isotope's tabulated quadrupole moment Q (Stone, IAEA, INDC(NDS)-0833, 2021). A site's number counts its element's sites in the structure's order.", "Spin–orbit coupling is left out, which can move the gradients at and beside Hg. In our tests it moved some heavy elements' by next to nothing, and Bi's in Bi₂Se₃ by over half.", "We haven't compared a gradient at Hg with measurement, so the known error doesn't cover it.", "The remaining notes are on the crystal's structure and ground state.", "Without spin–orbit coupling, a narrow gap in r²SCAN+rVV10 of a compound of Sb, Te, Hg or Tl can be too wide as well as too narrow."], "caution": "The crystal's structure or ground state is in some doubt; see the notes after the results.", "structure": {"cell": {"a": 7.766, "b": 4.075, "c": 10.715, "beta": 107.58}, "sites": [["K", "2e", 0.2733, 0.25, 0.3021], ["Hg", "2e", 0.1032, 0.25, 0.631], ["As", "2e", 0.6841, 0.25, 0.1095], ["Se", "2e", 0.0818, 0.25, 0.8718], ["Se", "2e", 0.5642, 0.25, 0.8773], ["Se", "2e", 0.7396, 0.25, 0.4527]], "relaxed_in": "r²SCAN+rVV10", "starting_structure": "a calculated one from the Alexandria database"}, "values": {"sites": {"K": {"Vzz_1e21_V_per_m2": -0.81, "asymmetry": 0.04, "isotope": "39K", "quadrupole_coupling_size_MHz": 1.18, "highest_NQR_line_MHz": 0.59}, "Hg": {"Vzz_1e21_V_per_m2": 18.8, "asymmetry": 0.73, "Vzz_axis": "towards a neighbouring Se", "isotope": "201Hg", "quadrupole_coupling_size_MHz": 176, "highest_NQR_line_MHz": 95.3}, "As": {"Vzz_1e21_V_per_m2": -12.2, "asymmetry": 0.19, "isotope": "75As", "quadrupole_coupling_size_MHz": 91.6, "highest_NQR_line_MHz": 46.1}, "Se1": {"Vzz_1e21_V_per_m2": -9.54, "asymmetry": 0.28}, "Se2": {"Vzz_1e21_V_per_m2": 26.5, "asymmetry": 0.06}, "Se3": {"Vzz_1e21_V_per_m2": -8.34, "asymmetry": 0.02}}}, "ground_state": {"method": "r²SCAN+rVV10", "program": "dft", "energy_above_hull_meV_per_atom": 50, "magnetic_order": "none"}, "notes_on_the_results": {"notes": ["The remaining notes are on the crystal's structure and ground state.", "The crystal's relaxation moved far from the starting structure."]}, "run_times": {"this_property": ["r²SCAN+rVV10 single point with electric field gradients (12 atoms, 120 k-points): 39 s on 4 vCPUs (Intel Xeon)."]}}